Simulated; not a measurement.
{"formula": "TlBH4", "space_group": "F-43m", "property": "Bader charges", "method": {"name": "r²SCAN, with Bader's analysis of the density", "program": "our DFT code", "known_error": "In our tests on over 100 crystals, our DFT code's and VASP's mean charges of an element differed by 0.01 e in the median, and by about 0.3 e at most, in perchlorates, where our DFT code's match a calculation with all the electrons."}, "notes": ["A Bader charge is not an oxidation state: in a salt it's usually smaller, and in an alloy it also counts how the atoms share the space.", "Our own script averages the atoms' charges, and gives any maximum of the density on a bond between two like atoms of a non-metal or metalloid to those atoms.", "The values leave out spin–orbit coupling.", "The remaining notes are on the crystal's structure and ground state.", "The gap in r²SCAN is typically 20 to 30% too narrow, by our tests.", "With spin–orbit coupling a gap in r²SCAN is usually too narrow, so it needn't be nearer the real one than the gap without."], "values": {"mean_charges_e": {"Tl": 0.76, "B": 1.78, "H": -0.64}, "mean_basin_volumes_Å3": {"Tl": 31.9, "B": 4.1, "H": 10.1}}, "structure": {"cell": {"a": 6.784}, "sites": [["Tl", "4a", 0, 0, 0], ["B", "4b", 0.5, 0.5, 0.5], ["H", "16e", 0.3955, 0.3955, 0.3955]], "relaxed_in": "r²SCAN", "starting_structure": "a calculated one, made by putting other elements into a structure from the Materials Project or the Crystallography Open Database and relaxing it with the learned potential PET-OMat"}, "ground_state": {"method": "r²SCAN", "program": "our DFT code", "energy_above_hull_meV_per_atom": 8, "magnetic_order": "none"}, "notes_on_the_results": {"notes": ["The basins leave out 2% of the cell, where the density is under 0.001 electrons per bohr³."]}, "run_times": {"this_property": ["Our DFT code, r²SCAN single point with Bader charges (6 atoms, 8×8×8 k-mesh): 8 s on 4 vCPUs (Intel Xeon)."]}}